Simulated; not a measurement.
{"formula": "BaAg7Zn5", "space_group": "Imm2", "property": "orbital make-up of the electronic states", "method": {"name": "r²SCAN, with Löwdin's projections of the states", "program": "our DFT code", "known_error": "In our tests on 61 crystals, our DFT code and VASP agreed within 0.05 eV on a centre and 1 point on a share nine times in ten, but another choice of orbitals often changes a share by 10 to 60% of itself, and typically moves a centre by 0.1 eV, or by 0.3 for an early metal's d and 0.7 for a metal's p."}, "notes": ["Our DFT code projects the states on free atoms' orbitals, made orthogonal by Löwdin's method, and our own script averages over energy, so counts and shares are approximate.", "A shell's centre is the mean energy of the middle 80% of its filled states, over all its element's atoms, and its marks are the means around their 10% and 90% points. Its count includes its share of the bonds, so a formally empty shell has one too.", "In our tests against measurement (in arXiv:1505.05245 and arXiv:2007.11150), r²SCAN put the d states of Zn and Cd 1.6 to 3.2 eV too high.", "Energies are from the Fermi level, and states are counted down to −12 eV, or −17 for Ba 5p and Zn 3d. A shell may have gaps between its marks, so its centre is a mean and needn't be a level. Weight in a distant band can pull a mark far out, and the centre too.", "Densities of states are of both spins, and are converged to about 5%, except beside narrow peaks and in dips. Those at the Fermi level are averaged over about 0.1 eV, so beside a steep edge they take in its tail.", "The empty d shell of Ba is projected on for the shares, and not for the counts.", "The d shell of Ba is wide enough to take in part of the neighbours' states, so its weight at the Fermi level can be too high.", "These states are calculated without spin–orbit coupling, which would split Ba 5p."], "caution": "Some of these results are doubtful; see the notes after them.", "values": {"filled_shells": {"Ba 5p": {"electrons_per_atom": 6.0, "centre_eV": -13.49, "lower_mark_eV": -13.5, "upper_mark_eV": -12.8}, "Ag 4d": {"electrons_per_atom": 9.9, "centre_eV": -5.02, "lower_mark_eV": -6.1, "upper_mark_eV": -4.0}, "Zn 3d": {"electrons_per_atom": 10.0, "centre_eV": -7.62, "lower_mark_eV": -8.0, "upper_mark_eV": -7.0}}, "states_at_the_fermi_level_per_eV_per_atom": 0.34, "mean_states_per_eV_per_atom_in_ranges_from_the_fermi_level": {"−1.5 to 0 eV": 0.3, "−0.3 to 0 eV": 0.37, "0 to 0.3 eV": 0.33, "0 to 1.5 eV": 0.33}, "shares_at_the_fermi_level_percent": {"Ba 5d": 22, "Ag 4d": 7, "Zn 3d": 1, "the rest": 71}, "states_at_the_fermi_level_per_eV_per_atom_of_its_element": {"Ba 5d": 0.96, "Ag 4d": 0.044, "Zn 3d": 0.007}}, "structure": {"cell": {"a": 5.222, "b": 9.489, "c": 9.537}, "sites": [["Ba", "2a", 0, 0, 0], ["Ag", "2a", 0, 0, 0.3489], ["Ag", "2a", 0, 0, 0.6468], ["Ag", "2b", 0, 0.5, 0.2733], ["Ag", "4d", 0, 0.2728, 0.505], ["Ag", "4d", 0, 0.353, 0.0035], ["Zn", "2b", 0, 0.5, 0.7428], ["Zn", "8e", 0.2498, 0.2535, 0.7542]], "relaxed_in": "r²SCAN", "starting_structure": "a calculated one from the Alexandria database"}, "ground_state": {"method": "r²SCAN", "program": "our DFT code", "energy_above_hull_meV_per_atom": 39, "magnetic_order": "none"}, "notes_on_the_results": {"notes": ["Within 1.5 eV of the Fermi level the density of states, per eV and atom and averaged over about 0.1 eV, is highest (0.38) at −0.15 eV. Within 1.5 eV of the Fermi level it is lowest (0.23) at −1.10 eV.", "The rest of the states lies in shells that aren't named, such as most elements' outer s, or in no orbital, as between the atoms. At the Fermi level it is so large that the named shells are a poor description. Most metals' empty p shells aren't projected on, so their neighbours' counts and shares take in part of that weight."]}, "run_times": {"this_property": ["Our DFT code, r²SCAN single point with density of states, 2 runs (13 atoms, 8×8×8 k-mesh, 14×14×14 k-mesh for the density of states): 2.7 to 2.9 min each on 16 vCPUs (AMD EPYC).", "Of these, the runs added for the analysis of the shells (methods run: r²SCAN) used 43 vCPU-minutes.", "Of these, the runs added for the analysis of the Fermi level (methods run: r²SCAN) used 47 vCPU-minutes.", "A calculation may also rest on runs that weren't added for it."]}}